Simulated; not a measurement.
{"formula": "Rb2Hg2Te2S", "space_group": "C2/m", "property": "relaxed structure and formation energy", "method": {"name": "r²SCAN+rVV10", "program": "dft"}, "notes": ["A learned potential took the relaxation's first steps, and DFT finished it. No distortion of lower symmetry was looked for, except any that an order of spins or orbitals brings, so the crystal may be unstable against one.", "The values with spin–orbit coupling rest on a further run, with no atom moved. All the others leave it out.", "The hull is built from a list of measured and predicted phases of these elements, in the same method. Most of those were relaxed by a learned potential and then loosely by DFT, which in a few left the potential's cell as it was.", "Our list of phases has no other structure of this formula, so none was compared.", "Without spin–orbit coupling, a narrow gap in r²SCAN+rVV10 of a compound of Sb, Te, Hg or Tl can be too wide as well as too narrow."], "values": {"formation_energy_eV_per_atom": -0.721, "energy_above_hull_meV_per_atom": 26, "cohesive_energy_eV_per_atom": 2.33, "band_gap_eV": 0.78, "gap_is_direct": false, "least_direct_gap_eV": 1.1, "density_g_per_cm3": 5.88, "volume_Å3_per_atom": 34.67, "magnetic_order": "none", "formation_energy_with_spin_orbit_eV_per_atom": -0.727, "band_gap_with_spin_orbit_eV": 0.69, "least_direct_gap_with_spin_orbit_eV": 1.0, "dimensions_of_bonding": 3, "is_polar": false, "nearest_neighbours_Å": {"Hg–S": 2.51, "Hg–Te": 2.82, "Rb–S": 3.23}, "neighbours": {"Rb": "2 S at 3.23 Å (91° apart) and 5 Te (2 at 3.80, 2 at 3.99 and 1 at 4.06 Å)", "Hg": "1 S at 2.51 Å and 3 Te (2 at 2.82 and 1 at 3.12 Å) [HgSTe₃ tetrahedron, uneven bonds, angles 102 to 118°]", "Te": "3 Hg (2 at 2.82 and 1 at 3.12 Å) and 5 Rb (2 at 3.80, 2 at 3.99 and 1 at 4.06 Å)", "S": "2 Hg at 2.51 Å (180° apart) and 4 Rb at 3.23 Å"}, "shortest_distances_of_other_pairs_Å": {"Hg–Hg": 3.71}, "lowest_mixture_of_other_formulas": [{"formula": "Rb2Hg3Te4", "space_group": "Pbcn", "share_of_atoms": 0.643, "formation_energy_eV_per_atom": -0.601, "structure_is_from": "the Materials Project"}, {"formula": "Rb2HgS2", "space_group": "Pbam", "share_of_atoms": 0.357, "formation_energy_eV_per_atom": -1.011, "structure_is_from": "our own calculations"}], "energy_above_that_mixture_meV_per_atom": 26}, "structure": {"cell": {"a": 14.62, "b": 4.614, "c": 8.558, "beta": 122.78}, "sites": [["Rb", "4i", 0.4491, 0, 0.6984], ["Hg", "4i", 0.1963, 0, 0.1013], ["Te", "4i", 0.1787, 0, 0.7218], ["S", "2a", 0, 0, 0]], "relaxed_in": "r²SCAN+rVV10", "before_relaxation": {"source": "a calculated one from the Alexandria database", "space_group": "C2/m", "cell": {"a": 15.217, "b": 4.693, "c": 8.845, "beta": 124.11}, "sites": [["Rb", "4i", 0.4467, 0, 0.7013], ["Hg", "4i", 0.193, 0, 0.0946], ["Te", "4i", 0.1807, 0, 0.7305], ["S", "2a", 0, 0, 0]]}}, "notes_on_the_results": {"notes": ["Through its 3 Te and 1 S, Hg shares edges with 2 Hg, and corners with 3 Hg (Hg–Te/S–Hg 110 to 180°). That count leaves out Rb.", "The formation energy is relative to bcc Rb, solid Hg, trigonal Te and orthorhombic S₈.", "No moments survive from a start with parallel spins.", "The band gap is indirect, from Γ to the zone-boundary point k = (1, 0, 0). The least direct gap lies at a point near k = (0.73, 0, 0.23). Here k is in the reciprocal axes of the conventional cell."], "on_the_method": {"known_error": "On compounds with a large volume per atom in our tests, it missed measured formation enthalpies by 0.06 eV per atom and volumes by 1.7% on average. Its competing phases and elements may have used any of our builds. Put on one zero, their energies agreed within 0.13 meV per atom in nine of ten, but about one magnetic run in fifty ended in another state."}}, "run_times": {"relaxation_and_ground_state": ["The learned potential PET-MAD, first guess at the structure, which DFT may not use (7 atoms): 11 s on 4 vCPUs (AMD EPYC).", "r²SCAN+rVV10 single point, 4 runs (7 atoms): from 15 s (48 k-points) to 31 s (189 k-points) on 4 vCPUs (Intel Xeon), summing to 82 s.", "r²SCAN+rVV10 relaxation (7 atoms, 80 k-points, 8 steps): 11 s on 16 vCPUs (Intel Xeon).", "r²SCAN+rVV10 single point with band energies (7 atoms, 108 k-points, bands at 169 k-points): 8 s on 16 vCPUs (Intel Xeon).", "r²SCAN+rVV10 single point with band energies, 2 runs (7 atoms, 108 k-points): 11 s (bands at 10 k-points) and 14 s (bands at 21 k-points) on 4 vCPUs (Intel Xeon).", "r²SCAN+rVV10+SOC single point with band energies (7 atoms, 48 k-points, bands at 12 k-points): 10 s on 16 vCPUs (Intel Xeon).", "Together these used 16 vCPU-minutes."]}}